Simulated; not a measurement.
{"material": "amorphous SiO₂/largely crystalline HfO₂ with an oxide layer of 75% Sc and 25% Gd", "family": "dipole layers between amorphous silica and largely crystalline hafnia", "design": {"dopant": "Sc", "codopant": "Gd", "share": 25}, "added_cations_1e14_per_cm2": {"Gd": 1.81, "Sc": 5.44}, "method": "Learned potentials made this structure. NEP89 quenched the two films, and PET-MAD relaxed them, and then, with every mass set to 25 u, melted the middle of the stack at 5000 K, held it at 3200 K for 4.5 ps, cooled it to 1400 K in 9 ps and then to 100 K, and relaxed it. r²SCAN in VASP at 420 eV (PAW, Γ point, dipole correction) then relaxed it for up to 12 steps, towards 0.12 eV/Å. Atoms tagged 0 stayed where the potentials put them, and those tagged 2 moved as one body. A threshold shift is the vacuum step of a blank, which is the same stack with a layer of HfO₂, less this stack's. The learned potential is poor for open 4f shells, so it melted Y in place of Gd, and only the DFT relaxation tells the two apart. There Gd is trivalent, with its 4f electrons held in the core, so their levels are left out of the gap. Our DFT code has no PAW file of Eu, Gd or Yb with 4f in the core, so VASP calculated these cells. The undoped ones are our DFT code's.", "check_against_measurements": "This method missed its check: for six elements, differences between mean shifts were 0.32 V off, where 0.25 was allowed and predicting no change gives 0.44. That supports a large change's direction, and not its size. The other quantities are unchecked. Measured with Gd alone, in other stacks: about −0.35 V from a cap of unknown dose, though +0.11 V without the gate's silicon overlayer (Caraveo-Frescas et al., Applied Physics Letters, 2012). Measured with Sc alone, in other stacks: −0.05 V for a whole film of its oxide, with fixed charge taken out (Adachi et al., ECS Transactions 11(4), 157, 2007).", "limits": "There is no silicon channel, gate metal or fixed charge, and the layer was put at the interface by hand. The potentials have no explicit long-range electrostatics. PET-MAD's energies favour large dipoles more than r²SCAN's do, so it probably exaggerates differences between layers. The slab's free faces can set its gap. The melt's height is fixed by an assumed volume for each oxide, which the added thickness mostly repeats.", "note": "This is one small glass. Its step scatters from glass to glass by 0.6 to 1.2 V, depending on the layer, so only the mean of many is a prediction. A state's shares are of its weight inside VASP's PAW spheres, and another division would give other shares.", "zero_of_the_shifts": "The blank only adds HfO₂ to HfO₂, which should shift nothing, yet its vacuum step lies 0.26 ± 0.05 V from that of the stack with no layer, for an unknown cause. So the zero of these shifts is unsure by about that much, and those from the blank were mostly more negative than the measured ones.", "threshold_shift_of_all_cells_V": {"mean": -0.302, "standard_error": 0.073, "cells": 128, "mean_from_the_stack_with_no_layer": -0.037}, "r2SCAN": {"vacuum_step_hafnia_less_silica_eV": -1.18, "slab_gap_eV": 4.207, "highest_filled_state_shares": {"O": 0.93, "Si": 0.0, "Hf": 0.07, "Sc": 0.0, "Gd": 0.0}, "lowest_empty_state_shares": {"O": 0.13, "Si": 0.0, "Hf": 0.77, "Sc": 0.1, "Gd": 0.0}, "threshold_shift_V": -0.464, "largest_force_left_eV_per_angstrom": 0.224, "dopants": {"Gd": {"effective_coordination_number": 4.79, "oxygen_bond_angstrom": 2.256, "share_of_its_oxygens_on_Si": 0.55, "share_of_its_oxygens_on_Hf": 0.45}, "Sc": {"effective_coordination_number": 4.89, "oxygen_bond_angstrom": 2.085, "share_of_its_oxygens_on_Si": 0.15, "share_of_its_oxygens_on_Hf": 0.81}}, "Si_O_Si_bridges": 44, "oxygens_on_one_Si": 8, "O_O_bonds": 0}, "structure_from_the_learned_potentials": {"cell_angstrom": [10.5, 10.5, 29.0], "elements": "O O O O O O Si Si Si O O O Si O Si Si Si Si O O O O O Si O O O Si O O Si O O O Si O O O Si O O Si O O O O O Si Si O Si O O O O O Si O O Si O Si O Si Si Si O O Si O O O O Hf Hf O Hf Hf O O Hf O O O Hf O O O O O O O Hf O Hf O O O O O Hf Hf O O O Hf Hf Hf O Hf O Hf O O O Hf O Hf O O O O O Hf O O O O O Hf O O Hf O Hf O O O Hf O O Hf Hf O Sc Gd O O Sc O Sc O Gd O Sc O O O O O O O Sc Sc", "tags": "11001100000011010001100001110101101101101100000100001011100001010101011112222112122221212122212121222122211211112112121221211112221211111111221211111111111111111111", "positions_angstrom": [[9.193, 4.977, 16.454], [3.48, 4.755, 13.156], [2.245, 6.961, 6.098], [9.739, 0.756, 5.311], [0.999, 1.002, 11.227], [7.125, 10.142, 10.293], [4.377, 3.445, 6.879], [8.325, 4.834, 6.66], [2.793, 5.748, 7.026], [3.972, 4.904, 6.247], [1.731, 2.239, 8.949], [9.006, 8.667, 5.639], [4.849, 1.229, 12.047], [2.66, 9.514, 11.43], [6.05, 4.673, 8.888], [7.518, 10.416, 11.857], [5.438, 9.182, 6.716], [8.047, 7.608, 6.436], [8.058, 1.578, 7.082], [2.378, 2.886, 11.658], [3.38, 7.193, 10.893], [2.16, 9.079, 7.849], [0.265, 2.458, 6.888], [9.608, 6.411, 8.67], [4.755, 3.789, 8.44], [7.092, 4.341, 10.114], [3.541, 4.758, 10.468], [1.09, 9.885, 11.343], [3.973, 8.956, 6.04], [0.768, 5.343, 12.51], [6.451, 1.424, 6.96], [8.808, 7.675, 15.617], [4.925, 2.862, 11.804], [10.213, 9.863, 7.518], [10.269, 4.098, 12.277], [0.064, 3.43, 10.778], [1.187, 9.284, 5.441], [5.508, 6.113, 9.44], [6.512, 7.79, 12.708], [9.506, 5.06, 7.772], [9.124, 6.12, 10.191], [3.668, 3.885, 11.816], [5.422, 9.258, 8.359], [1.712, 4.614, 7.498], [3.032, 2.526, 6.766], [6.487, 8.022, 6.309], [5.645, 2.652, 6.248], [3.932, 6.178, 9.796], [9.346, 2.083, 6.222], [3.34, 6.514, 8.339], [2.411, 8.58, 6.313], [6.914, 4.845, 7.506], [7.766, 8.908, 12.586], [8.411, 7.38, 8.045], [0.432, 9.344, 9.993], [8.778, 0.776, 12.274], [1.294, 2.422, 10.514], [0.404, 7.352, 8.442], [8.251, 6.157, 5.723], [1.647, 2.975, 7.52], [6.047, 0.08, 6.156], [3.6, 8.339, 12.004], [5.942, 1.275, 8.493], [7.931, 5.394, 11.068], [10.173, 9.781, 5.897], [5.759, 10.477, 9.445], [8.738, 3.546, 5.738], [4.687, 0.488, 10.563], [0.667, 8.96, 8.462], [6.212, 7.594, 14.251], [0.402, 9.552, 12.733], [6.28, 0.68, 12.6], [0.757, 7.745, 14.777], [2.117, 4.309, 22.156], [9.114, 4.303, 22.162], [0.365, 0.167, 21.865], [0.37, 6.892, 23.258], [0.573, 8.618, 19.175], [0.833, 5.2, 15.157], [7.368, 5.418, 21.878], [10.357, 6.685, 16.406], [7.368, 0.169, 21.872], [5.619, 5.748, 23.689], [0.349, 2.889, 21.674], [3.866, 1.639, 23.257], [8.627, 1.446, 19.119], [2.115, 0.499, 23.675], [5.161, 1.5, 19.482], [5.614, 2.937, 23.642], [2.221, 9.621, 19.977], [2.125, 8.192, 23.621], [3.884, 8.141, 21.669], [0.361, 1.64, 23.257], [3.888, 4.539, 18.114], [3.875, 6.894, 23.257], [1.474, 7.962, 17.237], [9.121, 8.19, 23.635], [5.213, 8.533, 12.027], [2.121, 5.752, 23.681], [2.109, 2.939, 23.624], [5.62, 9.554, 22.153], [10.285, 2.32, 19.714], [9.117, 0.494, 23.682], [3.87, 0.169, 21.863], [5.625, 8.19, 23.632], [2.094, 6.008, 13.874], [7.417, 8.571, 19.47], [5.62, 4.303, 22.165], [0.598, 2.491, 17.993], [3.944, 10.288, 19.128], [0.217, 10.259, 17.878], [5.846, 5.352, 18.352], [5.612, 0.494, 23.68], [6.783, 3.412, 17.905], [1.95, 4.0, 20.087], [7.364, 1.64, 23.264], [6.43, 5.507, 16.416], [9.116, 9.553, 22.155], [9.394, 4.062, 19.959], [9.123, 5.747, 23.686], [3.874, 2.89, 21.676], [7.502, 9.442, 17.644], [3.872, 5.416, 21.873], [2.478, 8.629, 15.563], [5.643, 9.411, 19.962], [1.625, 10.362, 15.225], [8.706, 4.554, 12.22], [9.108, 2.937, 23.64], [7.362, 2.887, 21.679], [2.118, 9.558, 22.149], [1.87, 6.895, 19.503], [0.366, 5.415, 21.872], [2.884, 6.335, 17.783], [9.147, 2.356, 16.182], [3.713, 3.11, 19.536], [9.236, 9.273, 20.034], [2.818, 1.489, 18.751], [5.591, 4.12, 20.061], [0.341, 3.608, 16.311], [4.733, 7.052, 17.956], [0.364, 8.14, 21.672], [7.372, 6.894, 23.264], [7.58, 3.856, 16.137], [7.374, 8.138, 21.674], [6.895, 2.414, 19.635], [6.727, 7.663, 16.279], [3.422, 9.851, 17.22], [9.914, 7.06, 18.489], [0.421, 5.518, 19.492], [1.086, 5.135, 17.625], [8.937, 0.366, 17.163], [3.71, 0.916, 13.121], [1.729, 1.402, 13.65], [7.173, 6.746, 18.87], [1.803, 0.89, 17.043], [7.159, 2.946, 14.498], [10.363, 2.926, 13.459], [8.953, 0.002, 15.117], [1.783, 2.4, 15.636], [6.996, 6.489, 11.847], [3.064, 6.608, 15.744], [3.045, 7.907, 13.479], [8.628, 1.777, 14.025], [9.574, 8.946, 14.104]]}, "structure_after_r2SCAN": {"cell_angstrom": [10.5, 10.5, 29.0], "elements": "O O O O O O Si Si Si O O O Si O Si Si Si Si O O O O O Si O O O Si O O Si O O O Si O O O Si O O Si O O O O O Si Si O Si O O O O O Si O O Si O Si O Si Si Si O O Si O O O O Hf Hf O Hf Hf O O Hf O O O Hf O O O O O O O Hf O Hf O O O O O Hf Hf O O O Hf Hf Hf O Hf O Hf O O O Hf O Hf O O O O O Hf O O O O O Hf O O Hf O Hf O O O Hf O O Hf Hf O Sc Gd O O Sc O Sc O Gd O Sc O O O O O O O Sc Sc", "tags": "11001100000011010001100001110101101101101100000100001011100001010101011112222112122221212122212121222122211211112112121221211112221211111111221211111111111111111111", "positions_angstrom": [[9.285, 4.762, 16.062], [3.623, 4.712, 13.075], [2.245, 6.961, 6.098], [9.739, 0.756, 5.311], [1.094, 0.935, 11.156], [7.215, 10.108, 10.154], [4.377, 3.445, 6.879], [8.325, 4.834, 6.66], [2.793, 5.748, 7.026], [3.972, 4.904, 6.247], [1.731, 2.239, 8.949], [9.006, 8.667, 5.639], [5.001, 1.154, 12.036], [2.724, 9.451, 11.286], [6.05, 4.673, 8.888], [7.671, 10.345, 11.694], [5.438, 9.182, 6.716], [8.047, 7.608, 6.436], [8.058, 1.578, 7.082], [2.454, 2.802, 11.652], [3.349, 7.065, 10.94], [2.16, 9.079, 7.849], [0.265, 2.458, 6.888], [9.608, 6.411, 8.67], [4.755, 3.789, 8.44], [7.114, 4.309, 10.088], [3.559, 4.663, 10.417], [1.152, 9.83, 11.276], [3.973, 8.956, 6.04], [0.851, 5.28, 12.404], [6.451, 1.424, 6.96], [8.918, 7.448, 15.42], [5.017, 2.782, 11.772], [10.213, 9.863, 7.518], [10.332, 4.038, 12.273], [0.094, 3.34, 10.792], [1.187, 9.284, 5.441], [5.5, 6.099, 9.459], [6.572, 7.77, 12.559], [9.506, 5.06, 7.772], [9.155, 6.091, 10.187], [3.753, 3.797, 11.769], [5.422, 9.258, 8.359], [1.712, 4.614, 7.498], [3.032, 2.526, 6.766], [6.487, 8.022, 6.309], [5.645, 2.652, 6.248], [3.916, 6.113, 9.792], [9.346, 2.083, 6.222], [3.34, 6.514, 8.339], [2.411, 8.58, 6.313], [6.914, 4.845, 7.506], [7.871, 8.826, 12.402], [8.411, 7.38, 8.045], [0.389, 9.307, 9.987], [8.952, 0.697, 12.044], [1.349, 2.381, 10.514], [0.404, 7.352, 8.442], [8.251, 6.157, 5.723], [1.647, 2.975, 7.52], [6.047, 0.08, 6.156], [3.671, 8.31, 11.918], [5.942, 1.275, 8.493], [7.98, 5.326, 11.05], [10.173, 9.781, 5.897], [5.8, 10.458, 9.416], [8.738, 3.546, 5.738], [4.765, 0.431, 10.566], [0.667, 8.96, 8.462], [6.225, 7.638, 14.096], [0.556, 9.529, 12.71], [6.466, 0.601, 12.51], [0.875, 7.547, 14.612], [2.228, 3.907, 21.884], [9.225, 3.901, 21.89], [0.476, -0.234, 21.592], [0.482, 6.491, 22.986], [0.679, 8.282, 18.958], [1.042, 5.02, 14.972], [7.479, 5.016, 21.605], [10.468, 6.435, 16.187], [7.479, -0.233, 21.599], [5.731, 5.347, 23.416], [0.461, 2.487, 21.401], [3.978, 1.238, 22.985], [8.759, 1.14, 18.862], [2.226, 0.098, 23.402], [5.245, 1.208, 19.1], [5.725, 2.535, 23.37], [2.334, 9.222, 19.747], [2.236, 7.791, 23.348], [3.995, 7.74, 21.397], [0.473, 1.239, 22.984], [3.973, 4.212, 17.866], [3.986, 6.493, 22.985], [1.572, 7.705, 17.071], [9.232, 7.788, 23.362], [5.285, 8.477, 11.82], [2.232, 5.351, 23.408], [2.22, 2.537, 23.351], [5.732, 9.152, 21.881], [10.464, 1.938, 19.432], [9.228, 0.093, 23.41], [3.981, -0.233, 21.59], [5.736, 7.789, 23.36], [2.212, 5.954, 13.725], [7.526, 8.246, 19.249], [5.731, 3.902, 21.893], [0.636, 2.268, 17.682], [4.044, 9.994, 18.964], [0.334, 10.032, 17.768], [5.912, 5.059, 18.117], [5.723, 0.092, 23.408], [6.921, 3.181, 17.662], [2.048, 3.658, 19.825], [7.476, 1.239, 22.992], [6.469, 5.264, 16.188], [9.227, 9.152, 21.883], [9.516, 3.658, 19.723], [9.234, 5.345, 23.414], [3.986, 2.488, 21.404], [7.624, 9.174, 17.47], [3.983, 5.015, 21.6], [2.61, 8.464, 15.482], [5.748, 9.094, 19.725], [1.662, 10.14, 15.162], [8.77, 4.506, 12.203], [9.219, 2.536, 23.368], [7.474, 2.486, 21.407], [2.23, 9.156, 21.877], [1.942, 6.534, 19.266], [0.478, 5.013, 21.599], [2.954, 6.003, 17.563], [9.188, 2.136, 15.94], [3.814, 2.793, 19.295], [9.34, 8.92, 19.801], [2.774, 1.15, 18.75], [5.687, 3.788, 19.805], [0.406, 3.375, 15.974], [4.773, 6.734, 17.818], [0.476, 7.738, 21.4], [7.484, 6.492, 22.992], [7.653, 3.658, 15.884], [7.485, 7.737, 21.402], [7.024, 2.111, 19.339], [6.819, 7.438, 16.112], [3.56, 9.621, 17.048], [9.994, 6.758, 18.244], [0.482, 5.167, 19.245], [1.14, 4.847, 17.361], [9.05, 0.1, 16.969], [3.892, 0.774, 13.117], [1.835, 1.157, 13.538], [7.256, 6.456, 18.583], [1.896, 0.708, 16.908], [7.205, 2.767, 14.255], [10.433, 2.881, 13.476], [9.01, -0.221, 14.924], [1.932, 2.2, 15.467], [7.035, 6.409, 11.808], [3.195, 6.461, 15.566], [3.167, 7.921, 13.416], [8.68, 1.586, 13.862], [9.687, 8.724, 13.973]]}, "run_times": ["melt and quench of 2 cells with the learned potential PET-MAD, 64 runs (164 atoms): 2,049 to 6,253 s each on 4 vCPUs (AMD EPYC, Intel Xeon).", "r²SCAN relaxation in VASP, 128 runs (164 atoms): 1,185 to 4,456 s each on 16 vCPUs (AMD EPYC, Intel Xeon).", "HSE06 single point in VASP, 4 runs (164 atoms): 1,251 to 1,996 s each on 16 vCPUs (AMD EPYC, Intel Xeon)."]}